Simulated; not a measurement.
{"formula": "V(CN2)F", "space_group": "Cmcm", "property": "magnetocrystalline anisotropy and orbital moments", "method": {"name": "r²SCAN with spin–orbit coupling, in the projected form, by second variation", "program": "dft", "known_error": "Our tests hardly cover such a crystal, and so don't give its error. r²SCAN has no unique form for spins that can tilt. On 60 random magnets with small cells, in the DFT code but with older PAW data and coarser k-meshes, the spin–orbit part in its multicollinear form, which we trust less, differed from the projected form's by a median of 21%, and had the other sign for 6. In the projected form, second variation came within 10% of self-consistent runs for 56 of the 58 of those that had both."}, "notes": ["The anisotropy is for 0 K, and includes the dipolar energy. We haven't tested the orbital moments against measurements.", "The remaining notes are on the crystal's structure and ground state.", "Without a U, the gap in r²SCAN+rVV10 of a compound with moments on an open d shell can be several times too narrow.", "r²SCAN+rVV10 can choose the wrong magnetic order, or give one to a crystal that really has none."], "caution": "Some of these results are doubtful; see the notes after them.", "values": {"anisotropy_constant_MJ_per_m3": 0.14, "anisotropy_energy_meV_per_magnetic_atom": 0.045, "easy_axis": "[1 0.01 0]", "direction_is_clear_of_the_known_error": false, "orbital_moments_μB": {"spins along [1 0.01 0]": {"V": -0.044}, "spins along [−0.13 1 0]": {"V": -0.024}}}, "structure": {"cell": {"a": 2.829, "b": 9.47, "c": 7.935}, "sites": [["V", "4c", 0, 0.3112, 0.25], ["C", "4a", 0, 0, 0], ["N", "8f", 0, 0.1067, 0.5856], ["F", "4c", 0, 0.6612, 0.25]], "relaxed_in": "r²SCAN+rVV10", "starting_structure": "a calculated one from the Alexandria database"}, "ground_state": {"method": "r²SCAN+rVV10", "program": "dft", "energy_above_hull_meV_per_atom": 245, "magnetic_order": "antiferromagnetic"}, "notes_on_the_results": {"notes": ["In the calculated order, spins are opposed in all of the V–V pairs at 2.83 Å. The real crystal's pattern can be another.", "These values may be far off, even in sign, since it is an insulator whose V has 2 of one spin's d orbitals, and none of the other's, over 80% full.", "Spin–orbit coupling is added to the collinear state by second variation. In r²SCAN the spin moments within atomic spheres are V ±1.50 μB. Without spin–orbit coupling, and on a rough k-mesh, the gap is about 0.9 eV.", "The easiest direction comes out as [1 0.01 0]. Spins along [−0.13 1 0] cost 0.045 meV per magnetic atom more, and along c, the hardest, 0.046. The barrier between the first two is K = 0.136 MJ/m³. K is less than semilocal functionals usually miss by in an insulator, so which direction is easier isn't settled. The order has less symmetry than the crystal, and this is for the domain whose spins are reversed by the shortest step along [1 −1 0] and kept by that along [110].", "In meV per magnetic atom, the energy along [−0.13 1 0] less that along [1 0.01 0] is made of +0.067 from spin–orbit coupling in second variation and −0.022 from the dipolar fields between the atoms (without a sample's shape). Half the change in each element's spin–orbit energy is V +0.069, C +0.000, N +0.000, F −0.002. That splits what two elements cause together equally between them, and would add up to the first part if second order were exact.", "Orbital moments are means over a site's atoms, projected on orthogonalised (Löwdin) atomic orbitals, in second variation, and positive where parallel to the atom's spin.", "The dipolar part is summed over the spin density of the run without spin–orbit coupling. It leaves out each atom's field on itself, taking an atom to be all the points that lie nearest to it. With touching spheres as the atoms, it would be −0.028 meV per magnetic atom, in place of −0.022.", "In its projected form, r²SCAN sees the spin density only along the direction that is being tested, so a tilt of the spins away from that direction has no exchange field.", "The finest k-mesh has 720 points, with a smearing of 0.05 eV. The directions are compared by their free energies at that smearing. The PAW data and the cutoff, of 627 eV, are the defaults of the DFT code."]}, "run_times": {"this_property": ["r²SCAN single point (20 atoms, 90 k-points, spin-polarised): 55 s on 4 vCPUs (Intel Xeon).", "NumPy and SciPy, dipolar sum over the spin density: 20 s on 4 vCPUs (Intel Xeon).", "r²SCAN single point with force-theorem magnetic anisotropy, continued from the converged state (20 atoms, 90 k-points, 720-point k-mesh for the non-self-consistent bands, spin-polarised): 9.5 min on 4 vCPUs (Intel Xeon).", "Together these used 43 vCPU-minutes."]}}